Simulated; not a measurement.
{"formula": "LiAg2InCl6", "space_group": "R3", "property": "refractive index and optical absorption", "method": {"name": "r²SCAN by independent particles, moved to HSE06's gap, without excitons, local fields, phonons or spin–orbit coupling", "program": "dft", "known_error": "In our tests on 54 crystals with direct gaps over 1.2 eV, it missed the refractive index measured below the gap by 3% on average, while Abbe numbers were about a quarter too high, and absorption near the edge was often only half the measured."}, "notes": ["The onsets share the error of HSE06's gap. In our tests on 80 compounds of Cu or Ag, HSE06 missed the measured gap by 0.35 eV on average, and was usually too narrow.", "The remaining notes are on the crystal's structure and ground state.", "r²SCAN puts Cu's and Ag's filled d levels too high, so such a compound's gap is typically 1 to 2 eV too narrow, and can close."], "caution": "Some of these results are doubtful; see the notes after them.", "structure": {"cell": {"a": 6.699, "c": 17.528}, "sites": [["Li", "3a", 0, 0, 0], ["Ag", "3a", 0, 0, 0.2151], ["Ag", "3a", 0, 0, 0.726], ["In", "3a", 0, 0, 0.51], ["Cl", "9b", 0.0013, 0.377, 0.7642], ["Cl", "9b", 0.0154, 0.6365, 0.264]], "relaxed_in": "r²SCAN", "starting_structure": "a calculated one from the Alexandria database"}, "values": {"refractive_index_at_long_wavelengths": 1.87, "electronic_permittivity": 3.51, "refractive_index_at_589_nm": 1.91, "refractive_index_at_589_nm_by_polarisation": {"across c": 1.93, "along c": 1.89}, "birefringence_at_long_wavelengths": 0.035, "birefringence_at_589_nm": 0.039, "abbe_number": 31, "onset_of_direct_absorption_at_1_per_μm_eV": 4.07, "onset_above_band_gap_eV": 0.48, "onset_of_direct_absorption_at_10_per_μm_eV": 4.69, "direct_absorption_at_589_nm_per_μm": 0, "efficiency_of_an_ideal_solar_cell_0.5_μm_thick_by_direct_absorption_percent": 0.1}, "ground_state": {"method": "r²SCAN", "program": "dft", "energy_above_hull_meV_per_atom": 13, "magnetic_order": "none"}, "notes_on_the_results": {"notes": ["Every transition is moved up by 0.95 eV, which makes the least direct gap 3.59 eV, as in HSE06. That is also its band gap.", "The transition across r²SCAN's least direct gap, at Γ, is forbidden or nearly so: its Kane energy 2|p|²/m is under 0.01 eV. The first transition at that point whose mean Kane energy is 1 eV or more lies 0.81 eV higher.", "Direct absorption that is under 1 per μm, but can still matter in a thick piece, begins at the least direct gap of 3.59 eV.", "Some polarisation reaches 1 per μm at 4.05 eV, and at 4.23 eV all of them do, a spread of 0.18 eV. By axis, it is first reached at 4.05 eV across c and 4.23 eV along c.", "Up to 11 eV, the mean ε₂, smoothed by 0.1 eV, has 5 peaks, of which the lowest in energy and the most prominent are 0.90 at 4.7 eV, 2.2 at 6.5 eV, 5.0 at 8.3 eV and 5.9 at 9.7 eV.", "Spin–orbit coupling, which is left out, narrows the band gap by 0.08 eV, and may move the onsets by as much."]}, "run_times": {"this_property": ["HSE06 single point with band energies (10 atoms, 50 k-points, bands at 3 k-points): 38 s on 16 vCPUs (Intel Xeon).", "r²SCAN single point with independent-particle optics (10 atoms, 98 k-points, 91 bands, k·p interpolation between the k-points): 53 s on 4 vCPUs (Intel Xeon).", "r²SCAN single point with independent-particle optics (10 atoms, 98 k-points, 1 k-point for the optics, 20 empty bands): 22 s on 4 vCPUs (Intel Xeon).", "Together these used 15 vCPU-minutes."]}}